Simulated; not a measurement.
{"formula": "ThNp2F11", "space_group": "Ibam", "property": "plasma frequency and Fermi velocity", "method": {"name": "r²SCAN+U (U = 1 eV on Np)", "program": "The DFT code and BoltzTraP2 26.3.1", "known_error": "In our tests on 28 metals, its plasma frequencies missed the measured ones by 13% in the median and were mostly too high, most of all in the magnets Fe and FeSn, at 1.7 and 2.6 times the measured."}, "notes": ["BoltzTraP2 interpolated the bands from 195 irreducible k-points. The sums over the Fermi surface are at 300 K, without spin–orbit coupling. The plasma frequency is Drude's, unscreened. All electrons are taken to have one mean free path λ, which isn't calculated. Correlations that make electrons heavier are left out.", "In reality an actinide's 5f bands are much changed by spin–orbit coupling and by correlation, which are left out, so these figures are only a rough guide wherever those bands reach the Fermi level.", "These figures depend on the U, and this method can leave a real Mott insulator metallic.", "These are the figures of the magnetic order that is given, and can change much with that order.", "The remaining notes are on the crystal's structure and ground state.", "The ground state's moments on neptunium are the spins alone, without the orbital moments that spin–orbit coupling brings. The real moments on neptunium, and their order, may be quite different, or they may vanish.", "r²SCAN+U can choose the wrong magnetic order, or give one to a crystal that really has none."], "caution": "Some of these results are doubtful; see the notes after them.", "values": {"plasma_frequency_eV": 0.26, "rms_fermi_velocity_1e5_m_per_s": 0.42, "resistivity_times_mean_free_path_1e-16_ohm_m2": 325, "lowest_plasma_frequency_eV": 0.03, "highest_plasma_frequency_eV": 0.38, "resistivity_times_mean_free_path_along_best_axis_1e-16_ohm_m2": 168, "resistivity_times_mean_free_path_along_worst_axis_1e-16_ohm_m2": null, "spin_polarisation_of_current_percent": 100}, "structure": {"cell": {"a": 8.412, "b": 10.736, "c": 11.338}, "sites": [["Th", "4a", 0, 0, 0.25], ["Np", "8j", 0.1411, 0.3197, 0], ["F", "4d", 0.5, 0, 0], ["F", "8j", 0.1309, 0.7162, 0], ["F", "16k", 0.0891, 0.171, 0.1413], ["F", "16k", 0.2163, 0.0681, 0.3631]], "relaxed_in": "r²SCAN+U (U = 1 eV on Np)", "starting_structure": "a calculated one from the Alexandria database"}, "ground_state": {"method": "r²SCAN+U", "program": "dft", "energy_above_hull_meV_per_atom": 64, "magnetic_order": "ferromagnetic", "kind_of_order_is_decided_in_this_method": false}, "notes_on_the_results": {"notes": ["The plasma frequency is 0.38 eV along b, 0.25 along a and 0.03 along c, with a root mean square of 0.26.", "The resistivity times λ is 168 × 10⁻¹⁶ Ω m² along b, 310 along a and 25000 along c, with a harmonic mean of 325. A product of over 999 isn't given as a value, since it is only rough, and the k-mesh's noise can make it far too low.", "The mean plasma frequency is 0.26 eV for the majority spin and 0.00 eV for the minority spin, which add in squares. In these sums the two spins have 0.28 and 0.00 states per eV and atom. With one relaxation time, the current's spin polarisation is 100%, in favour of the majority spin.", "A plasma frequency under 0.2 eV may be mostly the k-mesh's noise.", "The remaining notes are on the crystal's structure and ground state.", "The magnetic order is undecided, since the lowest states are too close to rank with confidence.", "The ground state's Fermi level lies about 0.2 eV above a gap of about 1.0 eV, with 2 electrons between them for every 28 atoms, and about 0.1 eV below a gap of about 1.5 eV, with 2 holes between them for every 28 atoms.", "The crystal comes out as a metal with its U, which suits insulators: a U favours moments, and an order of charges or orbitals that would open a gap can be missed."]}, "run_times": {"this_property": ["r²SCAN+U single point with band energies, 5 runs (28 atoms, 192 k-points, spin-polarised): from 2.1 min (bands at 33 k-points) to 5.8 min (bands at 320 k-points) on 16 vCPUs (Intel Xeon), summing to 19 min.", "BoltzTraP2, band interpolation and Boltzmann transport, 3 runs (28 atoms, 4 bands): from 1 s (33 irreducible k-points) to 2 s (195 irreducible k-points) on 4 vCPUs (AMD EPYC), summing to 5 s.", "Together these used 5.2 vCPU-hours."]}}